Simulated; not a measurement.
{"formula": "Sr3Au4Ge4", "space_group": "Immm", "property": "orbital make-up of the electronic states", "method": {"name": "r²SCAN, with Löwdin's projections of the states", "program": "our DFT code", "known_error": "In our tests on 61 crystals, our DFT code and VASP agreed within 0.05 eV on a centre and 1 point on a share nine times in ten, but another choice of orbitals often changes a share by 10 to 60% of itself, and typically moves a centre by 0.1 eV, or by 0.3 for an early metal's d and 0.7 for a metal's p."}, "notes": ["Our DFT code projects the states on free atoms' orbitals, made orthogonal by Löwdin's method, and our own script averages over energy, so counts and shares are approximate.", "A shell's centre is the mean energy of the middle 80% of its filled states, over all its element's atoms, and its marks are the means around their 10% and 90% points. Its count includes its share of the bonds, so a formally empty shell has one too.", "Energies are from the Fermi level, and states are counted down to −12 eV, or −17 for Ge 4s and Ge 4p. A shell may have gaps between its marks, so its centre is a mean and needn't be a level. Weight in a distant band can pull a mark far out, and the centre too.", "Densities of states are of both spins, and are converged to about 5%, except beside narrow peaks and in dips. Those at the Fermi level are averaged over about 0.1 eV, so beside a steep edge they take in its tail.", "The rest of the states lies in shells that aren't named, such as most elements' outer s, or in no orbital, as between the atoms. Most metals' empty p shells aren't projected on, so their neighbours' counts and shares take in part of that weight.", "The empty d shell of Sr is projected on for the shares, and not for the counts.", "The d shell of Sr is wide enough to take in part of the neighbours' states, so its weight at the Fermi level can be too high.", "These states are calculated without spin–orbit coupling, which would split Au 5d."], "caution": "The crystal's structure or ground state is in some doubt; see the notes after the results.", "values": {"filled_shells": {"Au 5d": {"electrons_per_atom": 9.6, "centre_eV": -5.03, "lower_mark_eV": -6.1, "upper_mark_eV": -3.6}, "Ge 4s": {"electrons_per_atom": 1.7, "centre_eV": -8.33, "lower_mark_eV": -10.5, "upper_mark_eV": -2.5}, "Ge 4p": {"electrons_per_atom": 3.3, "centre_eV": -2.77, "lower_mark_eV": -6.2, "upper_mark_eV": -0.4}}, "states_at_the_fermi_level_per_eV_per_atom": 0.48, "mean_states_per_eV_per_atom_in_ranges_from_the_fermi_level": {"−1.5 to 0 eV": 0.47, "−0.3 to 0 eV": 0.48, "0 to 0.3 eV": 0.44, "0 to 1.5 eV": 0.37}, "shares_at_the_fermi_level_percent": {"Ge 4p": 49, "Sr 4d": 24, "Au 5d": 10, "Ge 4s": 4, "the rest": 13}, "states_at_the_fermi_level_per_eV_per_atom_of_its_element": {"Sr 4d": 0.43, "Au 5d": 0.13, "Ge 4s": 0.054, "Ge 4p": 0.66}}, "structure": {"cell": {"a": 4.495, "b": 4.497, "c": 25.921}, "sites": [["Sr", "2a", 0, 0, 0], ["Sr", "4j", 0.5, 0, 0.3509], ["Au", "4i", 0, 0, 0.4459], ["Au", "4j", 0.5, 0, 0.1958], ["Ge", "4i", 0, 0, 0.2498], ["Ge", "4j", 0.5, 0, 0.0972]], "relaxed_in": "r²SCAN", "starting_structure": "a calculated one from the Alexandria database"}, "ground_state": {"method": "r²SCAN", "program": "our DFT code", "energy_above_hull_meV_per_atom": 41, "magnetic_order": "none"}, "repeats": [{"of": "the analysis of the shells", "report": ["Our own script projected VASP's r²SCAN states of our DFT code's structure on free atoms' orbitals, made orthogonal by Löwdin's method, so counts and shares are approximate.", "Filled states per atom, of the shells that this analysis covers, with their centre, and in brackets their mean energies around the 10% and the 90% mark: Au 5d, 9.6 electrons at −5.06 eV (−6.10 to −3.65); Ge 4s, 1.7 electrons at −8.29 eV (−10.47 to −2.52); Ge 4p, 3.3 electrons at −2.77 eV (−6.27 to −0.38).", "Energies are from the Fermi level, and states are counted down to −12 eV, or −17 for Ge 4s and Ge 4p. A shell may have gaps between its marks, and a little weight in a distant band can pull either one far out."]}, {"of": "the analysis of the Fermi level", "report": ["Our own script projected VASP's r²SCAN states of our DFT code's structure on free atoms' orbitals, made orthogonal by Löwdin's method, so counts and shares are approximate.", "States at the Fermi level, per eV and per atom of each element: Sr 4d 0.436, Au 5d 0.127, Ge 4s 0.055 and Ge 4p 0.665. So the states there are 24% Sr 4d, 9% Au 5d, 4% Ge 4s, 49% Ge 4p and 13% in other orbitals. The d shell of Sr is wide enough to take in part of its neighbours' states, so its share can be too high.", "All the states, of both spins, per eV and atom: 0.489 at the Fermi level. Below it they average 0.476 over 0.3 eV and 0.466 over 1.5 eV, and above it 0.439 and 0.365.", "Within 1.5 eV of the Fermi level, and averaged over about 0.1 eV, that density is highest (0.53) at −0.50 eV, and stays above half of that from −2.63 to +1.43 eV, which reaches beyond those 1.5 eV. It is lowest (0.22) at the upper end of that range."]}], "notes_on_the_results": {"notes": ["Within 1.5 eV of the Fermi level the density of states, per eV and atom and averaged over about 0.1 eV, is highest (0.53) at −0.50 eV. It stays above half of that from −2.63 to +1.43 eV, which reaches beyond those 1.5 eV. Within 1.5 eV of the Fermi level it is lowest (0.22) at the upper end of that range.", "The remaining notes are on the crystal's structure and ground state.", "The crystal lies 41 meV per atom above another structure of this formula, one from OQMD in space group Immm too but with its atoms arranged differently."]}, "run_times": {"this_property": ["Our DFT code, r²SCAN single point with density of states, 2 runs (11 atoms, 8×8×8 k-mesh, 15×15×15 k-mesh for the density of states): 58 s to 1.8 min each on 16 vCPUs.", "Of these, the runs added for the analysis of the shells (methods run: r²SCAN) used 28 vCPU-minutes.", "Of these, the runs added for the analysis of the Fermi level (methods run: r²SCAN) used 15 vCPU-minutes.", "A calculation may also rest on runs that weren't added for it."]}}